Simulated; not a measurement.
{"formula": "Rh2TeSeBr2", "space_group": "Cm", "property": "relaxed structure and formation energy", "method": {"name": "r²SCAN+rVV10", "program": "dft", "known_error": "On layered crystals in our tests, it missed measured formation enthalpies by 0.08 eV per atom and volumes by 1.9% on average. Its competing phases and elements may have used any of our builds. Put on one zero, their energies agreed within 0.13 meV per atom in nine of ten, but about one magnetic run in fifty ended in another state."}, "notes": ["A learned potential took the relaxation's first steps, and DFT finished it. No distortion of lower symmetry was looked for, except any that an order of spins or orbitals brings, so the crystal may be unstable against one.", "The values with spin–orbit coupling rest on a further run, with no atom moved. All the others leave it out.", "The hull is built from a list of measured and predicted phases of these elements, in the same method. Most of those were relaxed by a learned potential and then loosely by DFT, which in a few left the potential's cell as it was.", "In our tests the cohesive energies of 22 transition metals missed by 0.4 eV per atom on average, and a compound carries its elements' errors in proportion.", "A label such as Rh1 counts that element's sites, in the structure's order.", "Our list of phases has no other structure of this formula, so none was compared."], "caution": "Some of these results are doubtful; see the notes after them.", "structure": {"cell": {"a": 13.274, "b": 3.641, "c": 6.663, "beta": 117.08}, "sites": [["Rh", "2a", 0, 0, 0], ["Rh", "2a", 0.4974, 0, 0.4854], ["Te", "2a", 0.6173, 0, 0.2741], ["Se", "2a", 0.8984, 0, 0.2261], ["Br", "2a", 0.1178, 0, 0.7797], ["Br", "2a", 0.3704, 0, 0.7013]], "relaxed_in": "r²SCAN+rVV10", "before_relaxation": {"source": "a calculated one from the Open Quantum Materials Database", "space_group": "Cm", "cell": {"a": 13.831, "b": 3.669, "c": 6.713, "beta": 117.6}, "sites": [["Rh", "2a", 0, 0, 0], ["Rh", "2a", 0.4981, 0, 0.4865], ["Te", "2a", 0.6133, 0, 0.2768], ["Se", "2a", 0.903, 0, 0.2264], ["Br", "2a", 0.1138, 0, 0.7817], ["Br", "2a", 0.3736, 0, 0.6968]]}}, "values": {"formation_energy_eV_per_atom": -0.54, "energy_above_hull_meV_per_atom": 11, "cohesive_energy_eV_per_atom": 3.84, "band_gap_eV": 0.81, "gap_is_direct": false, "least_direct_gap_eV": 0.82, "density_g_per_cm3": 6.63, "volume_Å3_per_atom": 23.9, "magnetic_order": "none", "formation_energy_with_spin_orbit_eV_per_atom": -0.534, "band_gap_with_spin_orbit_eV": 0.78, "least_direct_gap_with_spin_orbit_eV": 0.8, "dimensions_of_bonding": 2, "is_polar": true, "nearest_neighbours_Å": {"Rh–Se": 2.44, "Rh–Te": 2.55, "Rh–Br": 2.59}, "neighbours": {"Rh1": "1 Se at 2.44 Å, 2 Te at 2.55 Å and 3 Br (1 at 2.59 and 2 at 2.67 Å) [RhSeTe₂Br₃ octahedron, angles 83 to 96°]", "Rh2": "2 Se at 2.44 Å, 1 Te at 2.56 Å and 3 Br (2 at 2.62 and 1 at 2.67 Å) [RhSe₂TeBr₃ octahedron, angles 83 to 96°]", "Te": "3 Rh (2 at 2.55 and 1 at 2.56 Å)", "Se": "3 Rh at 2.44 Å", "Br1": "3 Rh (1 at 2.59 and 2 at 2.62 Å)", "Br2": "3 Rh at 2.67 Å"}, "shortest_distances_of_other_pairs_Å": {"Rh–Rh": 3.64}, "lowest_mixture_of_other_formulas": [{"formula": "RhSeBr", "space_group": "C2/m", "share_of_atoms": 0.5, "formation_energy_eV_per_atom": -0.564, "structure_is_from": "Alexandria"}, {"formula": "RhTeBr", "space_group": "C2/m", "share_of_atoms": 0.5, "formation_energy_eV_per_atom": -0.538, "structure_is_by_analogy": true}], "energy_above_that_mixture_meV_per_atom": 11}, "notes_on_the_results": {"notes": ["Through its 2 Te, 1 Se and 3 Br, Rh1 shares edges with 6 Rh. Through its 1 Te, 2 Se and 3 Br, Rh2 shares edges with 6 Rh.", "The strongest bonds, judged by their lengths, form layers, and the shortest contact between those is Br–Br at 3.62 Å.", "The formation energy is relative to fcc Rh, trigonal Te, trigonal Se and solid Br₂.", "No moments survive from a start with parallel spins.", "The band gap is indirect, from a point near k = (1, 0, −0.4) to the zone-boundary point k = (1, 0, −0.5). At their nearest, the two edges' k-points lie 0.11 Å⁻¹ apart. The least direct gap lies at the zone-boundary point k = (1, 0, −0.5). Here k is in the reciprocal axes of the conventional cell.", "In our tests on compounds of Rh, Ir, Pd, Pt or Au with oxygen or a halogen, so narrow a gap in r²SCAN+rVV10 was typically 45 to 65% narrower than HSE06's, which may itself be too wide."]}, "run_times": {"relaxation_and_ground_state": ["The learned potential PET-MAD, first guess at the structure, which DFT may not use (6 atoms): 11 s on 4 vCPUs (AMD EPYC).", "r²SCAN+rVV10 single point, 2 runs (6 atoms): 11 s (96 k-points) and 21 s (60 k-points, spin-polarised) on 4 vCPUs (Intel Xeon).", "r²SCAN+rVV10 relaxation (6 atoms, 60 k-points, 8 steps): 21 s on 4 vCPUs (Intel Xeon).", "r²SCAN+rVV10 relaxation (6 atoms, 288 k-points, 6 steps): 16 s on 16 vCPUs (AMD EPYC).", "r²SCAN+rVV10 single point with band energies (6 atoms, 200 k-points, bands at 243 k-points): 9 s on 16 vCPUs (AMD EPYC).", "r²SCAN+rVV10 single point with band energies (6 atoms, 200 k-points, bands at 35 k-points): 19 s on 4 vCPUs (Intel Xeon).", "r²SCAN+rVV10+SOC single point with band energies (6 atoms, 96 k-points, bands at 13 k-points): 9 s on 16 vCPUs (AMD EPYC).", "Together these used 15 vCPU-minutes."]}}